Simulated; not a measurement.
{"title": "HF breaking the Si–O back bond of (*NH)₂(*O)SiF, with H₂O as the proton's relay, on α-cristobalite SiO₂(101) with 4.9 single silanols per nm²", "sort": "cleavage of a back bond", "process": "chemical etching, by neutral molecules or atoms in a vacuum, with no ions, light or solvent", "equation": "(*NH)₂(*O)SiF + HF(g) + H₂O(g) → (*NH)₂SiF₂ + *OH + H₂O(g)", "notation": "A star marks an atom that is bound to the rest of the solid, a dot a dangling bond, and (g) one molecule or atom in the gas.", "surface": "α-cristobalite SiO₂(101) with 4.9 single silanols per nm². NH took the place of two of the O atoms that bind the reacting atom to the solid. On the reacting Si atom, F took the place of OH.", "molecules": ["HF, hydrogen fluoride", "H₂O, water"], "series": [{"series": "A molecule breaks one of a surface atom's bonds (the etchant: HF; the surface: α-cristobalite SiO₂(101) with 4.9 single silanols per nm²; the site: 1; the bond: to *O (a back bond); the atom's end groups: F; the atom's bonds to the solid: 3; the atom's replaced neighbours: 2 NH)", "what_changes": "the proton's relay", "here": "H₂O"}, {"series": "A molecule breaks one of a surface atom's bonds (the etchant: HF; the proton's relay: H₂O; the surface: α-cristobalite SiO₂(101) with 4.9 single silanols per nm²; the site: 1; the atom's end groups: F; the atom's bonds to the solid: 3; the atom's replaced neighbours: 2 NH; the kind of bond: one to the solid)", "what_changes": "the bond", "here": "to *O (a back bond)"}, {"series": "A molecule breaks one of a surface atom's bonds (the etchant: HF; the proton's relay: H₂O; the surface: α-cristobalite SiO₂(101) with 4.9 single silanols per nm²; the site: 1; the atom's end groups: F; the atom's bonds to the solid: 3; the kind of bond: one to the solid)", "what_changes": "the atom's replaced neighbours, and where an atom has unlike bonds the one that breaks", "here": "2 NH, bond to *O (a back bond)"}], "method": {"slab": "The slab was cut from the bulk crystal, with two sheets of tetrahedra. Its lowest layers are held at the bulk's places, and their cut bonds are capped with H. Its top was annealed with the learned potential PET-MAD-S 1.6, and r²SCAN+rVV10 then chose among several forms. For this record DFT relaxed all but the 40 held atoms of the slab's 113 (Si₃₂N₂H₁₇O₆₁F), in a periodic cell of 12.86 by 12.86 Å at 99° (1.63 nm²) that is 25 Å high. The cell's sides and the held atoms' places were set beforehand, with our DFT code, another plane-wave PAW code.", "dft": "Plane-wave PAW DFT in VASP 6.6.1, with a cutoff of 500 eV, the Γ point alone, Gaussian smearing of 0.01 eV and a dipole correction. Each gas is one molecule in a box, at the same cutoff. The PAW datasets are VASP's F_GW_new, H_GW, N_GW_new, O_GW_new and Si, whose projectors are applied in real space on slabs. Structures were converged on r²SCAN+rVV10's own forces, to 0.03 eV/Å unless a doubt says otherwise, by our optimiser, in which a learned potential only chooses the next point. Each energy is then a single point from a fresh start, with its total moment held at a whole number. Where a closed shell on a slab had orbitals that polarise easily, or a narrow gap, a start with opposed moments was tried too, and a triplet if that won, if the gap was narrow or, in r²SCAN+rVV10, if one atom had filled and empty levels close together. A molecule with a small gap was tried at other total moments. Other methods began from r²SCAN+rVV10's moments, and on a slab kept an open shell's total. The lowest state is given, and that search can miss a lower one. The values in HSE06-D3(BJ), rev-vdW-DF2 and RPBE are such single points on r²SCAN+rVV10's structures, and not those methods' own minima or saddles. RPBE has no dispersion term, so can put a state that dispersion binds, as it does a large adsorbed molecule, far too high. Short launches in RPBE start each run, seed its spins, and print the charges of r²SCAN+rVV10's orbitals, which they then hold still. Their energies and forces, of which VASP can warn, aren't used. HSE06's exact exchange is on VASP's coarser grid (PRECFOCK = Fast), which by an estimate puts about 1% of such cases off by 0.02 to 0.05 eV, or over 10% of a small value.", "search": "Paths were searched with the potential PET-MAD (PET-MAD-S 1.6, learned from r²SCAN without spin), with D3(BJ) added. From 1 choice of reacting atoms it relaxed 173 poses with the bonds half made, tried to climb from 23 of them to saddles, and drove the bonds from 16 other starts, and found 21 paths, repeats included. 9 of the lowest paths were then tried in DFT. The record gives one that runs downhill from the gas if there is one, and otherwise the lowest, preferring those without side reactions. Each saddle has a negative curvature in DFT, and was followed down on both sides. A lower path, or another reaction altogether, may exist. Any barrier between the gas and the path's start wasn't searched for in DFT. Beside those counts, a second search from 32 new starts, with another learned potential, offered DFT two further paths. The path that is given came from it. The lowest product was also sought by a second search, from new starts. Adsorbed forms were then sought again, by 236 relaxations on PET-MAD, this time also keeping those in which a proton passes to a base. DFT relaxed none of the new forms.", "clusters": "A value “on a cluster” is the slab's in HSE06-D3(BJ), plus the named method's less HSE06-D3(BJ)'s on H10F2N2O2Si2, which is cut from each structure around the reacting atoms, with H on its 5 cut bonds. A gas is its own cluster. Those runs are PySCF's, all-electron and scalar-relativistic (X2C), with density fitting and no counterpoise correction. The functionals are in x2c-TZVPPall with added diffuse functions, and the VV10 and rVV10 terms are evaluated on densities that were converged without them. CCSD(T) is on restricted Hartree–Fock orbitals in x2c-TZVPPall, with a frozen core, and without the empty natural orbitals that MP2 and HSE06 hardly fill. MP2 adds those orbitals and the step to x2c-QZVPPall with diffuse functions, without extrapolating. Whatever the cluster leaves out, such as most of a molecule's binding by dispersion, stays the hybrid's. As a test of the cut, the change from r²SCAN+rVV10 to HSE06-D3(BJ) in the barrier differs by 0.04 eV between cluster and slab, or 2% of that value. In six steps of deposition, ωB97M-V's values on a cluster lay a mean 0.07 eV (6%) from its values on the whole slab in our DFT code, mostly binding more, and 0.19 eV (25%) for one adsorption.", "zero_point_terms": "They are harmonic, from the vibrations of 13 atoms at and around the reacting bonds, with all the others held. DFT's are from central differences of 0.03 Å, which soften the turning of an X–H, so that a free H₂'s or HF's reads up to about 200i cm⁻¹. "}, "known_errors": ["Where 17 saddles from the same search were set against experiments, mostly for small molecules on silicon and metals, r²SCAN+rVV10's energy from the gas was off by 0.38 eV on average (70% of their mean size), and too low in 16. Against seven measured activation energies of eliminations from silanes, halodisilanes and germanes in the gas, r²SCAN+rVV10 with zero-point terms was off by 0.18 eV on average (8%), and missed our mark on the changes between like reactions (0.28 eV off, or about 100% of their mean size). On those molecules ωB97M-V (7%) and CCSD(T) (5%) met our marks. The highest step of one atom's removal didn't predict the measured activation energies of eight whole etches of Si and SiO₂, and missed our mark. Three of those, all by halogens or their atoms, had a stage for which no path to a stable product was found, and the other five were off by 0.8 eV on average (about 80%). These checks, and any counts of repeated searches, are from calculations in our DFT code, another code. The quickest 26 of 28 steps that were searched afresh in both codes had the same sort of outcome, though in one a search found only a part of the path. Their r²SCAN+rVV10 barriers and other energies differed by a mean 0.018 eV (under 2%), and by at most 0.05 eV but for two reaction energies (0.13 and 0.28 eV), whose searches probably found different products. The other 2 weren't compared.", "In a random 44 steps with a whole barrier, a harder search from another seed moved that by a mean 0.04 eV (3%), and lowered no highest saddle by over 0.05 eV, but in two it found only a barrier 0.3 or 0.5 eV (5 or 48%) higher. Of eight with a partial or stray path, it lowered one by 1.05 eV (75% of those barriers' mean). Of 11 with no barrier, it gave a saddle in one. ", "Energies are electronic ones, extrapolated to no smearing, with no zero-point, thermal or entropy terms and no spin–orbit coupling. They hold for this slab and coverage, and the slab's size wasn't varied for this case.", "A lower adsorbed form may still lie nearby. "], "doubts": ["Some of these results are doubtful; see the notes after them."], "reacting_bonds": {"mechanism_searched": "The reacting Si atom gains F, and the O atom from which it parts gains H. The proton goes by way of H₂O, which takes it and gives up one of its own.", "site_and_mechanism": "by a relay", "bonds_to_form": ["Si81–F114", "O116–H115", "O57–H117"], "bonds_to_break": ["F114–H115", "O116–H117", "Si81–O57"]}, "outcome": "Two saddles were found on the path.", "values": [{"quantity": "barrier", "definition": "The energy of saddle 2 less that of the adsorbed complex. It's the path's largest rise from a minimum to a later saddle. The path itself starts 0.12 eV above the latter, and no barrier between those two was calculated.", "eV": {"r²SCAN+rVV10": 1.86, "CCSD(T) on a cluster": 1.99, "HSE06-D3(BJ)": 1.99, "rev-vdW-DF2": 1.9, "RPBE": 2.36, "ωB97M-V on a cluster": 1.94}, "agreement": "The slab's 3 methods with dispersion span 0.13 eV, or 7% of r²SCAN+rVV10's value.", "zero_point_term_to_add_eV": {"r²SCAN+rVV10": 0.0}}, {"quantity": "saddle's energy from the gas", "definition": "The energy of saddle 2 less that of the reactants apart. It's negative where the saddle lies below the gas's level.", "eV": {"CCSD(T) on a cluster": 0.89, "HSE06-D3(BJ)": 0.77, "rev-vdW-DF2": 0.65, "RPBE": 1.67, "ωB97M-V on a cluster": 0.76}, "zero_point_term_to_add_eV": {"r²SCAN+rVV10": 0.19}}, {"quantity": "reverse barrier", "definition": "The energy of saddle 2 less that of the path's end. It's the largest such rise on the way back from the path's end.", "eV": {"r²SCAN+rVV10": 1.39, "CCSD(T) on a cluster": 1.56, "HSE06-D3(BJ)": 1.49, "rev-vdW-DF2": 1.4, "RPBE": 1.82, "ωB97M-V on a cluster": 1.47}, "agreement": "The slab's 3 methods with dispersion span 0.10 eV, or 7% of r²SCAN+rVV10's value.", "zero_point_term_to_add_eV": {"r²SCAN+rVV10": -0.01}}, {"quantity": "adsorption energy", "definition": "The energy of the adsorbed complex less that of the reactants apart. It's negative where the gas binds, before it reacts. Only places near the reacting sites were searched.", "eV": {"r²SCAN+rVV10": -1.35, "CCSD(T) on a cluster": -1.1, "HSE06-D3(BJ)": -1.23, "rev-vdW-DF2": -1.24, "RPBE": -0.69, "ωB97M-V on a cluster": -1.17}, "agreement": "The slab's 3 methods with dispersion agree on the sign, and span 0.12 eV, or 9% of r²SCAN+rVV10's value. RPBE, without dispersion, has the same sign as r²SCAN+rVV10.", "zero_point_term_to_add_eV": {"r²SCAN+rVV10": 0.18}}, {"quantity": "reaction energy", "definition": "The energy of the products apart less that of the reactants apart. It's negative where the step releases energy. The surface after was relaxed from this path's end, and may not be in its lowest form.", "eV": {"r²SCAN+rVV10": -0.12, "CCSD(T) on a cluster": 0.02, "HSE06-D3(BJ)": 0.0, "rev-vdW-DF2": -0.04, "RPBE": 0.19, "ωB97M-V on a cluster": -0.01}, "agreement": "The slab's 3 methods with dispersion span 0.12 eV, or 100% of r²SCAN+rVV10's value. RPBE, without dispersion, has the opposite sign to r²SCAN+rVV10.", "zero_point_term_to_add_eV": {"r²SCAN+rVV10": 0.09}}, {"quantity": "reaction energy to the lowest product found", "definition": "The same equation's energy, to the lowest product of a separate search over sites and conformers, which a learned potential proposed and DFT relaxed. No path to that product was calculated. This case's series take this value. Its route or site: by a relay. In it O57 is bonded to H117 and Si53; Si81 is bonded to F113, F114, N78 and N85; F114 is bonded to Si81; H117 is bonded to O57.", "eV": {"r²SCAN+rVV10": -0.24, "HSE06-D3(BJ)": -0.1, "rev-vdW-DF2": -0.17, "RPBE": 0.09}, "agreement": "The slab's 3 methods with dispersion agree on the sign, and span 0.14 eV, or 58% of r²SCAN+rVV10's value. RPBE, without dispersion, has the opposite sign to r²SCAN+rVV10."}, {"quantity": "reaction energy before anything leaves", "definition": "The energy of the path's end less that of the reactants apart.", "eV": {"r²SCAN+rVV10": -0.88, "CCSD(T) on a cluster": -0.67, "HSE06-D3(BJ)": -0.72, "rev-vdW-DF2": -0.74, "RPBE": -0.15, "ωB97M-V on a cluster": -0.71}, "agreement": "The slab's 3 methods with dispersion agree on the sign, and span 0.16 eV, or 18% of r²SCAN+rVV10's value. RPBE, without dispersion, has the same sign as r²SCAN+rVV10.", "zero_point_term_to_add_eV": {"r²SCAN+rVV10": 0.2}}, {"quantity": "desorption energy of what leaves", "definition": "The energy of the products apart less that of the path's end. It includes the surface's relaxation afterwards, and no barrier to it was searched for.", "eV": {"r²SCAN+rVV10": 0.76, "CCSD(T) on a cluster": 0.7, "HSE06-D3(BJ)": 0.72, "rev-vdW-DF2": 0.71, "RPBE": 0.34, "ωB97M-V on a cluster": 0.7}, "agreement": "The slab's 3 methods with dispersion agree on the sign, and span 0.05 eV, or 7% of r²SCAN+rVV10's value. RPBE, without dispersion, has the same sign as r²SCAN+rVV10.", "zero_point_term_to_add_eV": {"r²SCAN+rVV10": -0.11}}], "rate_constants": {"about": "log₁₀ of rates in s⁻¹ over one saddle at one site, by harmonic transition-state theory. Each takes its method's energies, and r²SCAN+rVV10's quantum vibrations of the atoms that the zero-point terms cover, with those under 50 cm⁻¹ raised to that. The spread is that of the methods with dispersion. It isn't the whole error, since tunnelling, other paths, anharmonic motion and the other atoms' entropy are left out. None is given where a barrier is too low for the theory, or from a molecule that the method binds by under 3kT. They haven't been checked against measurements, and aren't rates of growth or etching.", "tables": [{"of": "From the adsorbed complex over saddle 2. The molecule can desorb instead, so this doesn't rank gases by how readily they react.", "rates": [{"celsius": 25, "log10_per_second": {"r²SCAN+rVV10": -20.0, "CCSD(T) on a cluster": -22.3, "HSE06-D3(BJ)": -22.3, "rev-vdW-DF2": -20.6, "RPBE": -28.4, "ωB97M-V on a cluster": -21.3}, "spread_in_decades": 2.3}, {"celsius": 250, "log10_per_second": {"r²SCAN+rVV10": -6.8, "CCSD(T) on a cluster": -8.0, "HSE06-D3(BJ)": -8.0, "rev-vdW-DF2": -7.1, "RPBE": -11.5, "ωB97M-V on a cluster": -7.5}, "spread_in_decades": 1.2}, {"celsius": 600, "log10_per_second": {"r²SCAN+rVV10": 0.3, "CCSD(T) on a cluster": -0.5, "HSE06-D3(BJ)": -0.5, "rev-vdW-DF2": 0.1, "RPBE": -2.6, "ωB97M-V on a cluster": -0.2}, "spread_in_decades": 0.8}]}, {"of": "Backwards from the path's end over saddle 2. The molecule can desorb instead, so this doesn't rank gases by how readily they react.", "rates": [{"celsius": 25, "log10_per_second": {"r²SCAN+rVV10": -11.6, "CCSD(T) on a cluster": -14.6, "HSE06-D3(BJ)": -13.3, "rev-vdW-DF2": -11.8, "RPBE": -18.8, "ωB97M-V on a cluster": -13.0}, "spread_in_decades": 3.0}, {"celsius": 250, "log10_per_second": {"r²SCAN+rVV10": -2.0, "CCSD(T) on a cluster": -3.7, "HSE06-D3(BJ)": -3.0, "rev-vdW-DF2": -2.1, "RPBE": -6.1, "ωB97M-V on a cluster": -2.8}, "spread_in_decades": 1.7}, {"celsius": 600, "log10_per_second": {"r²SCAN+rVV10": 3.0, "CCSD(T) on a cluster": 2.0, "HSE06-D3(BJ)": 2.4, "rev-vdW-DF2": 3.0, "RPBE": 0.6, "ωB97M-V on a cluster": 2.6}, "spread_in_decades": 1.0}]}]}, "states": {"about": "All of these are r²SCAN+rVV10's, unless a key names another method. An atom's number is its place in the cell, and a bonded neighbour is any atom within about 1.3 times the sum of the covalent radii, which at a saddle can be a mere contact. Energies count from the surface before the step, with any arriving gas far away. An imaginary wavenumber is from DFT's curvature along a direction that the optimiser's model gave, so its size is roughly a lower limit. Stiff vibrations are the harmonic ones above 1300 cm⁻¹, of the atoms around the reacting bonds alone. A slab's gap and edges are those of the whole thin slab at its k-points, surface states and underside included, so they aren't the material's own. Where a molecule has no bound empty level, its LUMO is a state of its box. The dipole is the whole cell's, and is positive where its positive end is on top. Bader's charges are from VASP's smooth valence density, in basins that critic2 found, and in tests lay up to 0.23 e from those of our DFT code (about 6% of Si's, and 10% of H's). ", "in_order": [{"state": "the surface before the step", "is": "a minimum", "lengths_Å": {"Si81–O57": 1.62}, "stiff_vibrations_per_cm": [3495, 3522], "bonded_neighbours_Å": {"O57": "Si53 1.62, Si81 1.62", "Si81": "F113 1.60, O57 1.62, N78 1.70, N85 1.70"}, "bader_charges_e": {"O57": -1.63, "Si81": 3.19}, "gap_eV": {"r²SCAN+rVV10": 5.85, "HSE06-D3(BJ)": 6.76}, "band_edges_from_the_vacuum_eV": {"r²SCAN+rVV10": {"highest_filled": -7.33, "lowest_empty": -1.48}, "HSE06-D3(BJ)": {"highest_filled": -8.11, "lowest_empty": -1.35}}, "dipole_e_Å": 0.04, "angles_deg": {"Si81–O57–Si53": 135}}, {"state": "the first arriving gas", "is": "a molecule of HF", "lengths_Å": {"F114–H115": 0.92}, "stiff_vibrations_per_cm": [4055], "bonded_neighbours_Å": {"F114": "H115 0.92", "H115": "F114 0.92"}, "bader_charges_e": {"F114": -0.77, "H115": 0.77}, "homo_lumo_gap_eV": {"r²SCAN+rVV10": 9.72, "HSE06-D3(BJ)": 10.73}}, {"state": "the second arriving gas", "is": "a molecule of H₂O", "lengths_Å": {"O116–H117": 0.96}, "stiff_vibrations_per_cm": [1629, 3778, 3882], "bonded_neighbours_Å": {"O116": "H117 0.96, H118 0.96", "H117": "O116 0.96"}, "bader_charges_e": {"O116": -1.25, "H117": 0.62}, "homo_lumo_gap_eV": {"r²SCAN+rVV10": 7.19, "HSE06-D3(BJ)": 7.95}}, {"state": "the adsorbed complex", "is": "a minimum off the path, the lowest that was found with the gas whole, which may lie at another site", "energy_eV": -1.35, "lengths_Å": {"O116–H115": 1.39, "F114–H115": 1.02, "O116–H117": 0.98, "F114–H108": 1.62, "H117–O98": 1.78}, "stiff_vibrations_per_cm": [1350, 1677, 2293, 3464, 3490, 3524, 3730], "bonded_neighbours_Å": {"O98": "H102 0.97, Si74 1.64", "H108": "O105 0.99", "F114": "H115 1.02", "H115": "F114 1.02", "O116": "H118 0.97, H117 0.98", "H117": "O116 0.98"}, "bader_charges_e": {"O98": -1.46, "H108": 0.71, "F114": -0.81, "H115": 0.75, "O116": -1.28, "H117": 0.68, "sum over the atoms from the gas": 0.0}, "gap_eV": {"r²SCAN+rVV10": 5.74, "HSE06-D3(BJ)": 6.68}, "dipole_e_Å": -0.15}, {"state": "the path's start", "is": "a minimum", "energy_eV": -1.22, "lengths_Å": {"Si81–F114": 3.72, "O116–H115": 1.47, "O57–H117": 5.15, "F114–H115": 0.99, "O116–H117": 0.96, "Si81–O57": 1.63}}, {"state": "saddle 1", "is": "a saddle", "energy_eV": -0.22, "lengths_Å": {"Si81–F114": 1.73, "O116–H115": 1.01, "O57–H117": 3.92, "F114–H115": 1.66, "O116–H117": 1.0, "Si81–O57": 1.68}, "angles_deg": {"H115–F114–Si81": 103, "O57–Si81–F114": 109, "F114–H115–O116": 137, "H117–O116–H115": 102, "O116–H117–O57": 75, "Si81–O57–H117": 72}, "stiff_vibrations_per_cm": [1648, 1675, 2610, 3072, 3193, 3513, 3515], "bonded_neighbours_Å": {"O57": "Si53 1.60, Si81 1.68", "Si81": "O57 1.68, F113 1.72, F114 1.73, N85 1.74, N78 1.77", "F114": "Si81 1.73", "H115": "O116 1.01", "O116": "H117 1.00, H115 1.01, H118 1.03", "H117": "O116 1.00"}, "bader_charges_e": {"O57": -1.62, "Si81": 3.22, "F114": -0.86, "H115": 0.73, "O116": -1.33, "H117": 0.7}, "gap_eV": {"r²SCAN+rVV10": 4.67, "HSE06-D3(BJ)": 5.5}, "dipole_e_Å": 0.34}, {"state": "intermediate 1", "is": "a minimum", "energy_eV": -0.29, "lengths_Å": {"Si81–F114": 1.68, "O116–H115": 1.05, "O57–H117": 3.59, "F114–H115": 2.08, "O116–H117": 1.0, "Si81–O57": 1.68}}, {"state": "saddle 2", "is": "a saddle", "lengths_Å": {"Si81–F114": 1.67, "O116–H115": 0.98, "O57–H117": 1.13, "F114–H115": 2.33, "O116–H117": 1.35, "Si81–O57": 1.85}, "angles_deg": {"H115–F114–Si81": 81, "O57–Si81–F114": 106, "F114–H115–O116": 96, "H117–O116–H115": 95, "O116–H117–O57": 162, "Si81–O57–H117": 97}, "imaginary_wavenumber_per_cm": 274, "stiff_vibrations_per_cm": [1668, 1756, 3289, 3491, 3520, 3522], "bonded_neighbours_Å": {"O57": "H117 1.13, Si53 1.68, Si81 1.85", "Si81": "F114 1.67, F113 1.71, N85 1.72, N78 1.73, O57 1.85", "F114": "Si81 1.67", "H115": "O116 0.98", "O116": "H115 0.98, H118 0.99", "H117": "O57 1.13"}, "bader_charges_e": {"O57": -1.55, "Si81": 3.2, "F114": -0.86, "H115": 0.69, "O116": -1.32, "H117": 0.66}, "gap_eV": {"r²SCAN+rVV10": 4.94, "HSE06-D3(BJ)": 5.79}, "dipole_e_Å": 0.17}, {"state": "the path's end", "is": "a minimum", "energy_eV": -0.88, "lengths_Å": {"Si81–F114": 1.58, "O116–H115": 0.97, "O57–H117": 0.97, "F114–H115": 4.12, "O116–H117": 3.65, "Si81–O57": 3.49}, "stiff_vibrations_per_cm": [1406, 1657, 3191, 3508, 3631, 3704, 3752], "bonded_neighbours_Å": {"O57": "H117 0.97, Si53 1.63", "Si81": "F114 1.58, F113 1.61, N78 1.67, N85 1.69", "F114": "Si81 1.58", "H115": "O116 0.97", "O116": "H115 0.97, H118 0.97", "H117": "O57 0.97"}, "bader_charges_e": {"O57": -1.49, "Si81": 3.2, "F114": -0.85, "H115": 0.68, "O116": -1.31, "H117": 0.69}, "gap_eV": {"r²SCAN+rVV10": 5.87, "HSE06-D3(BJ)": 6.81}, "dipole_e_Å": -0.1}, {"state": "the surface after the step", "is": "a minimum", "lengths_Å": {"Si81–F114": 1.59, "O57–H117": 0.97, "Si81–O57": 3.39}, "stiff_vibrations_per_cm": [1393, 3268, 3504, 3728], "bonded_neighbours_Å": {"O57": "H117 0.97, Si53 1.62", "Si81": "F114 1.59, F113 1.60, N78 1.67, N85 1.70", "F114": "Si81 1.59", "H117": "O57 0.97"}, "bader_charges_e": {"O57": -1.49, "Si81": 3.2, "F114": -0.85, "H117": 0.69}, "gap_eV": {"r²SCAN+rVV10": 5.86, "HSE06-D3(BJ)": 6.79}, "band_edges_from_the_vacuum_eV": {"r²SCAN+rVV10": {"highest_filled": -7.37, "lowest_empty": -1.5}, "HSE06-D3(BJ)": {"highest_filled": -8.17, "lowest_empty": -1.38}}, "dipole_e_Å": 0.04}, {"state": "the leaving gas", "is": "a molecule of H₂O", "lengths_Å": {"O116–H115": 0.96}, "stiff_vibrations_per_cm": [1630, 3778, 3881], "bonded_neighbours_Å": {"H115": "O116 0.96", "O116": "H118 0.96, H115 0.96"}, "bader_charges_e": {"H115": 0.6, "O116": -1.21}, "homo_lumo_gap_eV": {"r²SCAN+rVV10": 7.2, "HSE06-D3(BJ)": 7.95}}]}, "structures": {"about": "Positions in Å of the reacting groups and the atoms that hold them, with the vacuum along +z. The minima and saddles are r²SCAN+rVV10's. The slab is periodic in its plane, so two bonded atoms may be printed a cell apart.", "the path's start": "Si53 6.28 9.92 11.28; O57 5.22 11.09 11.63; N78 3.81 13.18 12.51; Si81 5.17 12.22 12.80; N85 6.56 13.18 12.97; F113 5.09 11.41 14.17; F114 2.77 11.89 15.61; H115 3.15 10.97 15.63; O116 3.48 9.53 15.64; H117 2.68 8.99 15.59; H118 4.07 9.18 14.95", "saddle 1": "Si53 6.30 9.95 11.31; O57 5.20 10.98 11.84; N78 4.19 13.41 12.22; Si81 5.17 12.18 13.03; N85 6.65 13.11 13.03; F113 5.83 11.16 14.24; F114 3.77 11.96 14.01; H115 4.09 10.55 14.81; O116 3.61 9.69 15.02; H117 2.70 9.86 14.65; H118 4.12 8.96 14.50", "saddle 2": "Si53 6.43 9.85 11.43; O57 5.30 10.80 12.23; N78 4.46 13.29 11.92; Si81 5.31 12.40 13.15; N85 6.83 13.20 13.01; F113 5.95 11.56 14.49; F114 3.90 12.42 14.05; H115 4.72 10.36 14.74; O116 4.15 9.81 14.16; H117 4.72 10.20 13.01; H118 4.42 8.87 14.29", "the path's end": "Si53 6.26 9.77 11.24; O57 4.96 10.71 11.53; N78 3.94 13.10 12.31; Si81 4.90 13.51 13.61; N85 6.52 13.55 13.14; F113 4.89 12.41 14.79; F114 4.35 14.78 14.37; H115 4.06 10.76 15.19; O116 3.41 10.04 15.17; H117 4.11 10.25 11.59; H118 3.87 9.31 14.71"}, "notes_on_the_results": {"doubts": ["Another proposed path, which might be lower, came to nothing in DFT. It reacted in another way first."]}, "run_times": ["relaxations with the learned potential PET-MAD and D3(BJ) (113 atoms): 74 s on 8 vCPUs (Intel Xeon).", "search for the lowest product with the learned potential PET-MAD and D3(BJ), 2 runs (115 to 118 atoms): 485 s each on 16 vCPUs (AMD EPYC).", "search for the step's paths with the learned potential PET-MAD and D3(BJ) (118 atoms): 7,113 s on 16 vCPUs (AMD EPYC).", "starts for a second search with the learned potential PET-MAD and D3(BJ) (118 atoms): 472 s on 8 vCPUs (AMD EPYC).", "searches for saddles and their ends with a learned potential, and not DFT (118 atoms): 286 s on one shared H100.", "single points on a second search's paths with the learned potential PET-MAD and D3(BJ) (118 atoms): 227 s on 4 vCPUs (AMD EPYC).", "first guesses at the step's saddles with the learned potential PET-MAD and D3(BJ) (115 atoms): 202 s on 16 vCPUs (Intel Xeon).", "relaxations with a learned potential, and not DFT (115 atoms): 56 s on one shared H100.", "checks of the proposed structures with the learned potential PET-MAD and D3(BJ) (115 atoms): 32 s on 8 vCPUs (AMD EPYC).", "search for adsorbed complexes with the learned potential PET-MAD and D3(BJ), 2 runs (118 atoms): 667 to 732 s each on 16 vCPUs (Intel Xeon).", "single points of a molecule or a capped cluster in HSE06-D3(BJ), ωB97M-V, r²SCAN+rVV10, in a triple-zeta basis, in PySCF, 9 runs (2 to 18 atoms): 10 to 130 s each on 8 vCPUs (AMD EPYC, Intel Xeon).", "CCSD(T) of a molecule or a capped cluster in a triple-zeta basis, with MP2 in a quadruple-zeta one, in PySCF, 4 runs (2 to 13 atoms): 6 to 154 s each on 8 vCPUs (AMD EPYC, Intel Xeon).", "CCSD(T) of a molecule or a capped cluster in a triple-zeta basis, with MP2 in a quadruple-zeta one, in PySCF, 5 runs (15 to 18 atoms): 210 to 447 s each on 16 vCPUs (AMD EPYC, Intel Xeon)."]}